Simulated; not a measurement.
{"formula": "Sr2Pd3", "space_group": "Immm", "property": "optical response and colour of a metal", "method": {"name": "r²SCAN", "program": "dft", "known_error": "In our tests on 21 metals, its reflectance near 633 nm missed the measured one by 4 percentage points in the median, but by 19 to 28 in copper, TiN and AuAl₂, and in an earlier test by 38 in VN."}, "notes": ["The spectrum is that of independent particles, without local fields or spin–orbit coupling. The free electrons' damping isn't calculated, but taken as 0.1 eV. The transitions between bands are smeared by 0.1 eV, and their lifetimes, which would smooth peaks and dips, are left out.", "A reflectance is a flat surface's at normal incidence, and the colour is that of its mirror reflection in daylight. They and ε are means over polarisations. The film is free-standing and has that mean ε, and the sunlight is AM1.5G. The sphere is far smaller than the wavelength, and a value for a range is a mean over photon energy. The dip is the lowest clear local minimum from 390 to 750 nm, and its place is only rough.", "The lowest plasmon is taken as the first energy at which ε₁ rises through zero with an ε₂ under 2, or under 5 if that zero is sharp. The strongest peak of energy loss can lie far higher."], "values": {"unscreened_plasma_energy_of_free_electrons_eV": 3.18, "least_unscreened_plasma_energy_over_polarisations_eV": 2.63, "polarisation_of_plasmon_and_onset": "along a", "lowest_plasmon_eV": 6.93, "interband_onset_eV": null, "reflectance_percent": {"450 nm": 47, "550 nm": 47, "633 nm": 45, "650 nm": 45}, "permittivity_at_633_nm": {"ε1": 2.5, "ε2": 13}, "dip_in_reflectance": {"wavelength_nm": 730, "reflectance_percent": 44}, "interband_ε2": {"0.5 eV": 46, "0.75 eV": 22, "1 eV": 19, "1.25 eV": 15, "1.5 eV": 13, "2 eV": 13, "3 eV": 9.9, "5 eV": 4.8}, "colour_CIELAB": {"L*": 74, "a*": -1, "b*": -1, "C*": 1}, "sunlight_absorbed_by_an_opaque_piece_percent": 50, "daylight_through_a_10_nm_film_percent": 34, "width_of_hyperbolic_range_eV": 0.0, "absorption_of_a_small_sphere_in_water_um2_per_um3": {"400 to 700 nm": 18, "700 to 1350 nm": 7.6}, "mean_interband_ε2_from_800_to_2500_nm": 21}, "structure": {"cell": {"a": 4.628, "b": 5.606, "c": 8.996}, "sites": [["Sr", "4i", 0, 0, 0.302], ["Pd", "2b", 0, 0.5, 0.5], ["Pd", "4g", 0, 0.2558, 0]], "relaxed_in": "r²SCAN", "starting_structure": "a calculated one from the Alexandria database"}, "ground_state": {"method": "r²SCAN", "program": "dft", "energy_above_hull_meV_per_atom": 20, "magnetic_order": "none"}, "notes_on_the_results": {"notes": ["The free electrons' plasma energy is 3.18 eV (3.4 along a, 3.4 along b and 2.6 along c). The plasmon is given for light polarised along a, where the crystal conducts best. That polarisation's ε₁ first rises through zero at 1.58 eV, but with an ε₂ of 13 that is too damped to count as a plasmon. The lowest zero that is sharp, or has little loss, is the plasmon at 6.93 eV. By axis, the lowest plasmons are: 6.93 eV (a zero at 1.58 eV is too damped) along a, 6.98 eV along b and none under 8 eV (a zero at 0.92 eV is too damped) along c.", "For light polarised along a, the ε₂ of the transitions between bands is already over 1 at 0.3 eV, the lowest energy that is looked at, so no onset is given. A clear window, in which it stays under 1 just above the plasmon, is looked for only where the plasmon lies under 5 eV.", "At 633 nm, by axis, ε is 0.94 + 19i along a, −2.0 + 13i along b and 8.6 + 7.4i along c. Depending on the polarisation, it reflects 52% along a, 50% along b and 32% along c, a contrast of 19 points by the unrounded values.", "The absorption of a small sphere of it in water has no strong, clear peak between 0.5 and 5 eV, but rises to 99 μm² per μm³ by 5 eV. The sphere's plasmon needs ε₁ near −3.5 and a small ε₂.", "From 0.92 eV to 4.55 eV, ε₁ is negative for one polarisation and positive for another, and that is the widest of several such stretches. But to count as hyperbolic it has to be larger in size than ε₂ in both, and no such range is 0.05 eV wide. Within that stretch it comes nearest at 2.44 eV, where ε is −7.0 + 12i along a, −0.59 + 12i along b and 7.7 + 8.0i along c.", "The remaining notes are on the crystal's structure and ground state.", "The crystal lies 20 meV per atom above another structure of this formula, one from OQMD in space group Cmce."]}, "run_times": {"this_property": ["r²SCAN single point with independent-particle optics (5 atoms, 576 k-points, 288-point k-mesh for the optics, 97 bands, k·p interpolation between the k-points): 69 s on 4 vCPUs (AMD EPYC)."]}}